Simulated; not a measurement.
{"formula": "MgTe", "space_group": "R3m", "property": "infrared spectrum", "method": {"name": "r²SCAN+rVV10, from the harmonic vibrations at Γ and the Born charges, with the response to a field in r²SCAN", "program": "dft", "known_error": "In our tests of r²SCAN on 200 measured infrared and Raman lines of 41 crystals, half of the frequencies were within 1.6% and nine in ten within 7%, soft ones worst, but no intensity was compared with a measurement."}, "notes": ["By symmetry, the optical modes are 5A1 + 5E, seen in both Raman and infrared spectra.", "Only a few kinds of bond are examined in naming a mode's motion, so it may also stretch others.", "The lines are at their harmonic, transverse frequencies. Stability away from Γ wasn't calculated. Intensities are areas, averaged over directions and for a mole of the formula as it's written. A relative one has the largest as 100. Brackets give the direction of the field that is absorbed. Only the main shares of the kinetic energy are given.", "The values leave out spin–orbit coupling.", "The remaining notes are on the crystal's structure and ground state.", "The gap in r²SCAN+rVV10 is typically 20 to 30% too narrow, by our tests.", "With spin–orbit coupling a gap in r²SCAN+rVV10 is usually too narrow, so it needn't be nearer the real one than the gap without."], "structure": {"cell": {"a": 4.559, "c": 33.413}, "sites": [["Mg", "3a", 0, 0, 0], ["Mg", "3a", 0, 0, 0.222], ["Mg", "3a", 0, 0, 0.4444], ["Te", "3a", 0, 0, 0.0835], ["Te", "3a", 0, 0, 0.3056], ["Te", "3a", 0, 0, 0.528]], "relaxed_in": "r²SCAN+rVV10", "starting_structure": "a calculated one from the Alexandria database"}, "values": {"infrared_active_lines": 10, "strongest_line_cm-1": 243, "its_intensity_km_per_mol": 326, "total_intensity_km_per_mol": 523, "highest_polar_longitudinal_frequency_cm-1": 292, "lines": [{"frequency_cm-1": 36, "symmetry": "E (⊥ c)", "relative_intensity": 0, "raman_active": true, "kinetic_energy": "Te 84%, Mg 16%"}, {"frequency_cm-1": 37, "symmetry": "E (⊥ c)", "relative_intensity": 0, "raman_active": true, "kinetic_energy": "Te 85%, Mg 15%"}, {"frequency_cm-1": 102, "symmetry": "A1 (∥ c)", "relative_intensity": 0, "raman_active": true, "kinetic_energy": "Te 93%"}, {"frequency_cm-1": 104, "symmetry": "A1 (∥ c)", "relative_intensity": 0, "raman_active": true, "kinetic_energy": "Te 93%"}, {"frequency_cm-1": 238, "symmetry": "E (⊥ c)", "relative_intensity": 1, "raman_active": true, "kinetic_energy": "Mg 84%, Te 16%", "motion": "stretches Mg–Te"}, {"frequency_cm-1": 239, "symmetry": "A1 (∥ c)", "relative_intensity": 55, "raman_active": true, "kinetic_energy": "Mg 84%, Te 16%", "motion": "stretches Mg–Te"}, {"frequency_cm-1": 240, "symmetry": "E (⊥ c)", "relative_intensity": 4, "raman_active": true, "kinetic_energy": "Mg 84%, Te 16%", "motion": "stretches Mg–Te"}, {"frequency_cm-1": 243, "symmetry": "E (⊥ c)", "relative_intensity": 100, "raman_active": true, "kinetic_energy": "Mg 84%, Te 16%", "motion": "stretches Mg–Te"}, {"frequency_cm-1": 275, "symmetry": "A1 (∥ c)", "relative_intensity": 0, "raman_active": true, "kinetic_energy": "Mg 93%", "motion": "stretches Mg–Te"}, {"frequency_cm-1": 277, "symmetry": "A1 (∥ c)", "relative_intensity": 0, "raman_active": true, "kinetic_energy": "Mg 93%", "motion": "stretches Mg–Te"}]}, "measured": ["Measured on MgTe (phase not stated): zone-centre LO phonon 292 cm⁻¹ (300 K, Raman spectroscopy)."], "ground_state": {"method": "r²SCAN+rVV10", "program": "dft", "energy_above_hull_meV_per_atom": 0, "magnetic_order": "none"}, "notes_on_the_results": {"notes": ["The Born charges, as means over directions and each element's atoms, are 1.91 for Mg and −1.91 for Te."]}, "run_times": {"this_property": ["r²SCAN+rVV10 finite-difference Γ-point phonons with their ground state (6 atoms, 50 k-points): 19 s on 16 vCPUs (AMD EPYC).", "r²SCAN DFPT permittivity and Born charges with their ground state (6 atoms, 50 k-points, further k-points of its own for the field's response): 83 s on 4 vCPUs (Intel Xeon).", "Together these used 11 vCPU-minutes."]}}